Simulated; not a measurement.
{"formula": "La4GeAs2Te", "space_group": "P2/m", "property": "optical response and colour of a metal", "method": {"name": "r²SCAN+rVV10", "program": "dft", "known_error": "In our tests on 21 metals, its reflectance near 633 nm missed the measured one by 4 percentage points in the median, but by 19 to 28 in copper, TiN and AuAl₂, and in an earlier test by 38 in VN."}, "notes": ["The spectrum is that of independent particles, without local fields or spin–orbit coupling. The free electrons' damping isn't calculated, but taken as 0.1 eV. The transitions between bands are smeared by 0.1 eV, and their lifetimes, which would smooth peaks and dips, are left out.", "A reflectance is a flat surface's at normal incidence, and the colour is that of its mirror reflection in daylight. They and ε are means over polarisations. The film is free-standing and has that mean ε, and the sunlight is AM1.5G. The sphere is far smaller than the wavelength, and a value for a range is a mean over photon energy. The dip is the lowest clear local minimum from 390 to 750 nm, and its place is only rough.", "r²SCAN+rVV10 misplaces the f levels of La, so the transitions from or to them are unreliable."], "caution": "Some of these results are doubtful; see the notes after them.", "values": {"unscreened_plasma_energy_of_free_electrons_eV": null, "polarisation_of_plasmon_and_onset": "none, as they are those of the mean ε", "lowest_plasmon_eV": null, "interband_onset_eV": null, "reflectance_percent": {"450 nm": 33, "550 nm": 32, "633 nm": 32, "650 nm": 32}, "permittivity_at_633_nm": {"ε1": 6.3, "ε2": 7.8}, "dip_in_reflectance": {"wavelength_nm": 580, "reflectance_percent": 31}, "interband_ε2": {"0.5 eV": 26, "0.75 eV": 16, "1 eV": 12, "1.25 eV": 9.5, "1.5 eV": 8.8, "2 eV": 7.6, "3 eV": 8.1, "5 eV": 8.5}, "colour_CIELAB": {"L*": 63, "a*": -1, "b*": -1, "C*": 2}, "sunlight_absorbed_by_an_opaque_piece_percent": 64, "daylight_through_a_10_nm_film_percent": 47, "width_of_hyperbolic_range_eV": 0.0, "absorption_of_a_small_sphere_in_water_um2_per_um3": {"400 to 700 nm": 13, "700 to 1350 nm": 7.3}, "mean_interband_ε2_from_800_to_2500_nm": 14}, "structure": {"cell": {"a": 7.68, "b": 4.415, "c": 7.69, "beta": 109.18}, "sites": [["La", "2m", 0.264, 0, 0.7663], ["La", "2n", 0.2563, 0.5, 0.2438], ["Ge", "1a", 0, 0, 0], ["As", "1e", 0.5, 0.5, 0], ["As", "1g", 0.5, 0, 0.5], ["Te", "1f", 0, 0.5, 0.5]], "relaxed_in": "r²SCAN+rVV10", "starting_structure": "a calculated one from the Alexandria database"}, "ground_state": {"method": "r²SCAN+rVV10", "program": "dft", "energy_above_hull_meV_per_atom": 28, "magnetic_order": "none"}, "notes_on_the_results": {"notes": ["In this method it is a semimetal, whose few free carriers depend on how the Fermi level is smeared. Their plasma energy comes out about 1.5 eV (1.6 along b, 1.6 at 34° from c and 1.3 at 53° from a), which is too rough to count as a value, and the plasmon gets none either.", "Up to 8 eV, the mean ε₂ of the transitions between bands has local peaks of 10 at 4.1 eV and 9.4 at 5.2 eV. It is already over 1 at 0.3 eV, the lowest energy that is looked at, so no onset is given.", "The absorption of a small sphere of it in water has no strong, clear peak between 0.5 and 5 eV, but rises to 39 μm² per μm³ by 5 eV. The sphere's plasmon needs ε₁ near −3.5 and a small ε₂.", "From 5.61 eV to 5.85 eV, ε₁ is negative for one polarisation and positive for another, and that is the widest of several such stretches. But to count as hyperbolic it has to be larger in size than ε₂ in both, and no such range is 0.05 eV wide. Within that stretch it comes nearest at 5.73 eV, where ε is −0.65 + 8.7i at 9° from a and 0.58 + 8.4i along b."]}, "run_times": {"this_property": ["r²SCAN+rVV10 single point with independent-particle optics (8 atoms, 250 k-points, 168 bands, k·p interpolation between the k-points): 49 s on 16 vCPUs (AMD EPYC)."]}}